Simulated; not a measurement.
{"material": "LaH₂ on InAlP₂(001)", "family": "metallic compounds on III–V and II–VI semiconductors", "design": {"semiconductor": "InAlP2", "face": "(001)", "contact": "LaH2"}, "name": "LaH₂ on InAlP₂(001)", "semiconductor": "InAlP2", "semiconductor_face": "(001)", "contact": "LaH2", "contact_structure": "relaxed from COD 1538926", "contact_space_group": "Fm-3m", "spin": "none, so any magnetic order is left out", "terminating_element": null, "segregated_element": null, "method": "Periodic cells of alternating semiconductor and contact, each with two interfaces and its own orientation of the contact, which takes the strain. The learned potential PET-MAD chose each cell's endings and arrangement. Our DFT code then relaxed all but the semiconductor's middle in r²SCAN (PAW, 480 eV). A barrier joins r²SCAN's Fermi level to the bulk's HSE06 band edges through the electrostatic potential in that middle, with spin–orbit coupling in the valence edge. It and the interface energy are means of the cell's two interfaces. The interface energy is against the bulk semiconductor and the strained contact, whose strain energy is the learned potential's, at the chemical potentials given, which are in the middle of any range that is left free, and against the pure element for any added atoms. That with no reservoir has each cell at the potentials that favour it least, of those that the two crystals allow with the difference between the two mixed elements held as given. A relaxation has settled once its forces are under 0.12 eV/Å and the next step promises under 0.03 eV, or once they are under 0.35 eV/Å and two steps have gained under 0.03 eV.", "check_against_measurements": {"summary": "This method failed its comparison with measurements on such contacts. Against 47 published barriers of cleanly laid contacts on III–V crystals, nearly all pure metals and two on an antimony-covered face, it was 0.30 eV off (root mean square), and 0.19 eV too low on average. The difference between two contacts on one crystal was 0.22 eV off, which is worse than the 0.17 eV of predicting none, though the difference between two semiconductors under one metal did beat that. These compounds, the ordered alloys and interface energies are unchecked. So these values are this method's, and aren't known to be a real contact's.", "properties": {}}, "notes": ["every interface is clean and at 0 K; the search lets the outer 3 to 4 Å of each crystal mix, which for a reactive metal can take up most or all of the contact, as that may be only 11 Å thick", "the search is short and can miss the lowest arrangement, and the barriers have no image lowering or band bending", "the k-mesh is shifted to leave out the zone's centre, so states at a band's very edge aren't sampled; a negative barrier means that the Fermi level lies in the band, and its size is rough", "VASP supplied the band edges' small steps from the k-mesh to the true extrema, and the spin–orbit shift", "the two mixed elements' chemical potentials differ as the energies of formation of InP and AlP do, or as nearly as the contact allows", "InAlP₂ is an ordered crystal, which stands for the alloy with equal parts"], "caution": "Some of these results are doubtful; see the notes after them.", "electron_barrier_eV": 0.72, "hole_barrier_eV": 1.51, "hse06_band_gap_eV": 2.23, "interface_energy_J_per_m2": -1.05, "interface_energy_with_no_reservoir_J_per_m2": -0.11, "values_are": "means over the cells", "cells_without_a_result": 0, "barrier_standard_error_eV": 0.55, "barrier_standard_error_is": "from the difference between a cell's two interfaces", "chemical_potentials_against_the_elements_eV": {"In": -0.36, "Al": -1.1, "P": -0.36, "La": -1.11, "H": -0.56}, "cells": [{"contact_face": "(100)", "contact_strains_percent": [0.1, 0.1], "area_angstrom2": 64.4, "formula": "H33Al16In16La22P36", "electron_barrier_eV": 0.72, "hole_barrier_eV": 1.51, "interface_energy_J_per_m2": -1.05, "rough_electron_barriers_at_the_semiconductors_upper_and_lower_faces_from_the_field_in_its_middle_eV": [0.17, 1.27], "k_mesh": [4, 4, 1], "largest_force_eV_per_angstrom": 0.077, "relaxation_settled": true, "thickest_mixed_layer_angstrom": 3.9, "contact_atoms": 55, "contact_atoms_over_3.6_angstrom_from_the_semiconductors": 28, "structure_from_the_learned_potential": {"lattice_angstrom": [[8.024, 0.0, 0.0], [0.0, 8.024, 0.0], [2.098, 3.221, 37.872]], "species": ["La", "La", "H", "La", "La", "H", "H", "H", "H", "H", "H", "H", "P", "La", "La", "La", "P", "La", "P", "P", "In", "In", "La", "In", "In", "La", "P", "P", "P", "P", "Al", "Al", "Al", "Al", "P", "P", "P", "P", "In", "In", "In", "In", "P", "P", "P", "P", "Al", "Al", "Al", "Al", "P", "P", "P", "P", "In", "In", "In", "In", "P", "P", "P", "P", "Al", "Al", "Al", "Al", "P", "P", "P", "P", "In", "In", "In", "In", "P", "P", "P", "P", "Al", "Al", "Al", "Al", "P", "P", "P", "P", "La", "La", "La", "La", "H", "H", "H", "H", "H", "H", "H", "H", "H", "La", "La", "La", "La", "H", "H", "H", "H", "H", "H", "H", "H", "La", "La", "La", "La", "H", "H", "H", "H", "H", "H", "H", "H"], "cartesian_positions_angstrom": [[7.849, 4.784, -16.66], [3.984, 0.791, -16.617], [6.073, 6.706, -16.753], [7.913, 0.627, -16.563], [4.01, 4.892, -16.418], [1.319, 6.704, -16.131], [5.874, 3.604, -16.01], [8.009, 2.67, -15.393], [3.793, 2.738, -15.276], [1.942, 0.896, -15.281], [5.903, 0.819, -15.143], [3.917, 6.982, -15.176], [7.791, 5.083, -13.864], [1.809, 2.826, -13.763], [5.896, 2.802, -13.725], [1.95, 6.985, -13.73], [3.871, 4.851, -13.234], [5.794, 7.018, -13.028], [8.02, 0.896, -12.583], [3.676, 1.092, -12.195], [0.444, 5.351, -11.296], [7.563, 2.792, -10.66], [3.537, 3.975, -10.488], [5.436, 1.033, -10.178], [6.143, 6.314, -9.737], [1.796, 0.126, -9.866], [3.896, 5.992, -8.412], [3.811, 1.933, -8.365], [0.194, 2.0, -8.293], [0.175, 6.102, -8.247], [0.078, 4.037, -7.034], [4.029, 3.99, -7.012], [3.981, 7.989, -6.994], [7.946, 0.02, -6.946], [5.955, 0.003, -5.682], [6.06, 4.008, -5.739], [1.974, 0.003, -5.684], [2.045, 4.008, -5.681], [6.018, 6.018, -4.14], [6.018, 2.006, -4.14], [2.006, 6.018, -4.14], [2.006, 2.006, -4.14], [0.0, 6.018, -2.588], [0.0, 2.006, -2.588], [4.012, 6.018, -2.588], [4.012, 2.006, -2.588], [0.0, 0.0, -1.294], [8.024, 4.012, -1.294], [4.012, 8.024, -1.294], [4.012, 4.012, -1.294], [6.018, 0.0, 0.0], [6.018, 4.012, 0.0], [2.006, 0.0, 0.0], [2.006, 4.012, 0.0], [6.018, 6.018, 1.552], [6.018, 2.006, 1.552], [2.006, 6.018, 1.552], [2.006, 2.006, 1.552], [0.0, 6.018, 3.104], [0.0, 2.006, 3.104], [4.012, 6.018, 3.104], [4.012, 2.006, 3.104], [0.0, 0.0, 4.398], [8.024, 4.012, 4.398], [4.012, 8.024, 4.398], [4.012, 4.012, 4.398], [6.018, -0.011, 5.708], [6.018, 4.012, 5.712], [2.006, -0.012, 5.709], [2.006, 4.012, 5.713], [6.017, 1.999, 7.227], [1.996, 1.999, 7.229], [2.007, 6.015, 7.25], [6.005, 6.015, 7.249], [4.007, 1.988, 8.789], [8.017, 5.998, 8.821], [8.017, 1.988, 8.812], [4.008, 5.999, 8.839], [8.019, 3.991, 10.078], [8.019, 8.007, 10.077], [4.007, 3.971, 10.082], [4.007, 0.005, 10.081], [2.005, 3.981, 11.538], [6.009, 3.981, 11.537], [2.004, 8.012, 11.537], [6.009, 8.013, 11.536], [4.004, 5.998, 12.741], [8.019, 1.984, 12.755], [8.015, 5.995, 12.788], [4.006, 1.986, 12.88], [4.003, 4.081, 14.19], [3.999, 7.92, 14.203], [6.106, 1.982, 14.215], [1.915, 1.978, 14.226], [8.014, 7.997, 14.246], [8.016, 3.985, 14.25], [2.001, 5.991, 14.258], [6.008, 5.993, 14.258], [4.056, 2.036, 15.58], [5.972, 3.95, 15.642], [5.982, 0.005, 15.638], [2.022, -0.008, 15.645], [2.039, 3.957, 15.642], [8.015, 3.969, 17.019], [8.006, 8.024, 17.027], [4.003, 4.035, 17.093], [4.008, 7.954, 17.074], [6.008, 5.99, 17.021], [6.087, 1.975, 17.084], [2.005, 5.98, 17.029], [1.94, 1.98, 17.08], [4.026, 1.975, 18.395], [4.021, 5.995, 18.476], [8.017, 1.989, 18.526], [8.014, 5.988, 18.415], [5.946, 1.988, 19.856], [6.029, 6.077, 19.902], [2.06, 1.977, 19.73], [1.99, 5.896, 19.882], [4.004, 3.965, 19.883], [4.075, 7.989, 19.948], [8.05, 4.05, 19.839], [7.948, 7.967, 19.786]]}, "structure_relaxed_in_r2scan": {"lattice_angstrom": [[8.024, 0.0, 0.0], [0.0, 8.024, 0.0], [2.116, 3.26, 37.847]], "species": ["La", "La", "H", "La", "La", "H", "H", "H", "H", "H", "H", "H", "P", "La", "La", "La", "P", "La", "P", "P", "In", "In", "La", "In", "In", "La", "P", "P", "P", "P", "Al", "Al", "Al", "Al", "P", "P", "P", "P", "In", "In", "In", "In", "P", "P", "P", "P", "Al", "Al", "Al", "Al", "P", "P", "P", "P", "In", "In", "In", "In", "P", "P", "P", "P", "Al", "Al", "Al", "Al", "P", "P", "P", "P", "In", "In", "In", "In", "P", "P", "P", "P", "Al", "Al", "Al", "Al", "P", "P", "P", "P", "La", "La", "La", "La", "H", "H", "H", "H", "H", "H", "H", "H", "H", "La", "La", "La", "La", "H", "H", "H", "H", "H", "H", "H", "H", "La", "La", "La", "La", "H", "H", "H", "H", "H", "H", "H", "H"], "cartesian_positions_angstrom": [[7.829, 4.702, -16.618], [3.92, 0.797, -16.597], [6.121, 6.686, -16.534], [7.929, 0.607, -16.536], [3.927, 4.828, -16.409], [1.476, 6.576, -16.118], [5.831, 3.616, -15.932], [7.919, 2.617, -15.309], [3.776, 2.7, -15.21], [1.927, 0.837, -15.219], [5.884, 0.793, -15.107], [3.941, 6.991, -15.093], [7.824, 5.064, -13.798], [1.791, 2.774, -13.777], [5.891, 2.752, -13.714], [1.96, 6.973, -13.677], [3.854, 4.816, -13.246], [5.77, 6.995, -13.201], [7.975, 0.852, -12.516], [3.698, 1.058, -12.2], [0.621, 5.336, -11.174], [7.494, 2.851, -10.666], [3.763, 3.932, -10.5], [5.496, 0.992, -10.154], [6.112, 6.282, -9.758], [1.854, 0.18, -9.86], [3.872, 5.994, -8.391], [3.83, 1.936, -8.332], [0.196, 2.01, -8.298], [0.187, 6.109, -8.278], [0.069, 4.041, -7.053], [4.016, 3.998, -6.987], [3.978, 7.973, -6.977], [7.946, 0.034, -6.969], [5.964, -0.001, -5.672], [6.056, 4.013, -5.726], [1.965, 0.004, -5.669], [2.027, 4.013, -5.67], [6.018, 6.018, -4.14], [6.018, 2.006, -4.14], [2.006, 6.018, -4.14], [2.006, 2.006, -4.14], [0.0, 6.018, -2.588], [0.0, 2.006, -2.588], [4.012, 6.018, -2.588], [4.012, 2.006, -2.588], [0.0, 0.0, -1.294], [8.024, 4.012, -1.294], [4.012, 8.024, -1.294], [4.012, 4.012, -1.294], [6.018, 0.0, 0.0], [6.018, 4.012, 0.0], [2.006, 0.0, 0.0], [2.006, 4.012, 0.0], [6.018, 6.018, 1.552], [6.018, 2.006, 1.552], [2.006, 6.018, 1.552], [2.006, 2.006, 1.552], [0.0, 6.018, 3.104], [0.0, 2.006, 3.104], [4.012, 6.018, 3.104], [4.012, 2.006, 3.104], [0.0, 0.0, 4.398], [8.024, 4.012, 4.398], [4.012, 8.024, 4.398], [4.012, 4.012, 4.398], [6.018, 0.0, 5.714], [6.018, 4.009, 5.715], [2.006, 0.0, 5.714], [2.006, 4.009, 5.714], [6.014, 2.004, 7.259], [2.009, 2.004, 7.258], [2.0, 6.016, 7.254], [6.023, 6.015, 7.253], [4.011, 2.001, 8.828], [8.024, 6.012, 8.828], [8.024, 2.001, 8.816], [4.012, 6.012, 8.808], [8.023, 3.998, 10.096], [8.023, 8.025, 10.095], [4.013, 4.019, 10.093], [4.013, -0.02, 10.09], [2.01, 4.0, 11.546], [6.014, 4.001, 11.538], [2.01, 8.02, 11.54], [6.013, 8.021, 11.539], [4.01, 6.008, 12.879], [8.024, 1.996, 12.88], [8.023, 6.006, 12.875], [4.012, 1.999, 12.889], [4.015, 4.042, 14.196], [4.002, 7.981, 14.193], [6.057, 2.003, 14.228], [1.969, 1.988, 14.234], [8.019, 8.01, 14.224], [8.019, 4.002, 14.23], [2.0, 5.999, 14.26], [6.02, 5.999, 14.26], [4.035, 2.019, 15.616], [6.006, 3.996, 15.703], [6.004, -0.006, 15.669], [2.001, -0.024, 15.692], [2.018, 3.995, 15.688], [8.036, 3.974, 17.047], [8.007, 8.028, 17.056], [3.998, 4.052, 17.101], [4.013, 7.965, 17.106], [5.994, 6.028, 17.063], [6.067, 1.974, 17.091], [2.021, 5.996, 17.072], [1.958, 1.982, 17.102], [4.018, 1.993, 18.406], [4.023, 6.012, 18.511], [8.019, 1.994, 18.488], [8.006, 5.988, 18.404], [5.962, 1.993, 19.883], [6.046, 6.102, 19.909], [2.047, 1.969, 19.748], [1.966, 5.891, 19.904], [4.0, 3.97, 19.897], [4.058, 8.03, 19.873], [8.054, 4.063, 19.876], [7.925, 7.977, 19.803]]}}], "notes_on_the_results": {"notes": ["in cell 1 the two interfaces together are rich in the semiconductor's anions, as the search could choose among a face's endings and add atoms; a real contact with fewer to draw on could have another barrier", "in its cell the two crystals have mixed, so the interface isn't abrupt: the barrier there is that of the mixed layer found, and not of the contact's own crystal and face, and the interface energy includes the heat of that reaction, as far as this thin cell and short search let it go", "the search could add or remove atoms at the chemical potentials given, as if from a reservoir, and the interface energy includes what that gained; had the two crystals been their only source, with pure elements left over or the alloy's proportions shifted, the same cells would give −0.11 J/m², or less if those elements reacted in turn", "along (001) this ordered alloy is a stack of pure planes, and the search tried only three of each face's four endings, so which parent compound's layer meets the contact, and a surplus of up to a plane, may come from that limit or from only a slight preference"]}, "run_times": ["structure search with the learned potential PET-MAD, 3 runs (123 to 152 atoms): 671 to 1,257 s each on 16 vCPUs (AMD EPYC).", "r²SCAN relaxation in our DFT code (123 atoms): 123 s on 16 vCPUs (AMD EPYC).", "r²SCAN single point in our DFT code (123 atoms): 319 s on 16 vCPUs (AMD EPYC)."]}